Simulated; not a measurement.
{"formula": "Ti2CrNi", "space_group": "Fm-3m", "property": "relaxed structure and formation energy", "method": {"name": "r²SCAN", "program": "dft", "known_error": "On magnetic metals in our tests, it missed measured formation enthalpies by 0.08 eV per atom and volumes by 2% on average. Its competing phases and elements may have used any of our builds. Put on one zero, their energies agreed within 0.13 meV per atom in nine of ten, but about one magnetic run in fifty ended in another state."}, "notes": ["A learned potential took the relaxation's first steps, and DFT finished it. No distortion of lower symmetry was looked for, except any that an order of spins or orbitals brings, so the crystal may be unstable against one.", "The hull is built from a list of measured and predicted phases of these elements, in the same method. Most of those were relaxed by a learned potential and then loosely by DFT, which in a few left the potential's cell as it was.", "In our tests the cohesive energies of 22 transition metals missed by 0.4 eV per atom on average, and a compound carries its elements' errors in proportion.", "The states at the Fermi level are averaged over about 0.1 eV.", "Our list of phases has no other structure of this formula, so none was compared.", "r²SCAN puts the magnetic metals Cr, Fe and Co too low in energy beside many of their compounds, so one that has been made can seem unstable, most of all where that element is among its competing phases. In our tests, the formation energies of CoSb, Co₂P, Zr₂Co, HfCo₂, FeGe, FeSi and Cr₃Si lay about 0.1 to 0.2 eV per atom above measured ones, but those of Pt's alloys with Cr or Fe (CrPt₃, FePt, FePt₃ and Fe₃Pt) lay about as far below."], "caution": "Some of these results are doubtful; see the notes after them.", "values": {"formation_energy_eV_per_atom": -0.11, "energy_above_hull_meV_per_atom": 100, "cohesive_energy_eV_per_atom": 4.49, "band_gap_eV": 0.0, "states_at_fermi_level_per_eV_per_atom": 0.51, "unenhanced_sommerfeld_coefficient_mJ_per_K2_per_mol_of_atoms": 1.19, "density_g_per_cm3": 6.41, "volume_Å3_per_atom": 13.37, "magnetic_order": "ferrimagnetic", "kind_of_order_is_decided_in_this_method": false, "net_moment_μB_per_formula_unit": 0.15, "dimensions_of_bonding": 3, "is_polar": false, "nearest_neighbours_Å": {"Ti–Cr": 2.59, "Ti–Ni": 2.59}, "neighbours": {"Ti": "4 Ni at 2.59 Å, 4 Cr at 2.59 Å and 6 Ti at 2.99 Å", "Cr": "8 Ti at 2.59 Å and 6 Ni at 2.99 Å", "Ni": "8 Ti at 2.59 Å and 6 Cr at 2.99 Å"}, "lowest_mixture_of_other_formulas": [{"formula": "Ti2Ni", "space_group": "Fd-3m", "share_of_atoms": 0.75, "formation_energy_eV_per_atom": -0.28, "structure_is_from": "the Materials Project"}, {"formula": "Cr", "share_of_atoms": 0.25}], "energy_above_that_mixture_meV_per_atom": 100}, "structure": {"cell": {"a": 5.981}, "sites": [["Ti", "8c", 0.25, 0.25, 0.25], ["Cr", "4a", 0, 0, 0], ["Ni", "4b", 0.5, 0.5, 0.5]], "relaxed_in": "r²SCAN", "before_relaxation": {"source": "a calculated one from the Alexandria database", "space_group": "Fm-3m", "cell": {"a": 6.011}, "sites": [["Ti", "8c", 0.25, 0.25, 0.25], ["Cr", "4a", 0, 0, 0], ["Ni", "4b", 0.5, 0.5, 0.5]]}}, "notes_on_the_results": {"notes": ["The formation energy is relative to ω-Ti (lower in r²SCAN than its usual form), antiferromagnetic bcc Cr and ferromagnetic fcc Ni.", "The relaxed crystal is itself among the listed phases, one built by analogy with a form of Ti₂MnNi.", "The magnetic order is undecided, since the lowest states are too close to rank with confidence. DFT often gives a metal weak moments that the real one lacks, so this one's may not be real."]}, "run_times": {"relaxation_and_ground_state": ["The learned potential PET-OMat, first guess at the structure, which DFT may not use (4 atoms): 7 s on 4 vCPUs (AMD EPYC).", "r²SCAN single point, 6 runs: from 4 s (4 atoms, 9×9×9 k-mesh, light settings) to 65 s (8 atoms, 810 k-points, spin-polarised) on 4 vCPUs (Intel Xeon), summing to 2.1 min.", "r²SCAN relaxation, 3 runs (4 atoms): from 6 s (9×9×9 k-mesh, 4 steps) to 30 s (9×9×9 k-mesh, spin-polarised, 10 steps) on 4 vCPUs (Intel Xeon), summing to 48 s.", "r²SCAN relaxation, 4 runs (spin-polarised): from 12 s (4 atoms, 16×16×16 k-mesh, 4 steps) to 33 s (8 atoms, 294 k-points, 11 steps) on 16 vCPUs (Intel Xeon), summing to 93 s.", "r²SCAN single point (4 atoms, 8×8×8 k-mesh, spin-polarised, light settings): 9 s on 4 vCPUs (Intel Xeon).", "r²SCAN single point with band energies (4 atoms, 16×16×16 k-mesh, bands at 145 k-points, spin-polarised): 34 s on 4 vCPUs (Intel Xeon).", "Together these used 40 vCPU-minutes."]}}